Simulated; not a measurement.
{"molecule": "MoHF5", "what": "The cross section and rate for the ionisation of pentafluorohydridomolybdenum by electrons, with its polarisability, in the gas", "formula": "HF5Mo", "about": "Each species is calculated as one molecule in vacuum, in its lowest form found. Molecules are chosen to fill series, and some have never been made.", "series": ["The ions of MoF5X, in the gas", "The ions of MoH₆₋ₙFₙ, in the gas", "The ions of MoHFₙ, in the gas"], "method": {"structure": "The lowest form found of the neutral, a singlet, from starts that the learned potential OrbMol-v2 proposed. It was relaxed in ωB97X-D3(BJ), in PySCF.", "cross_section": "The binary-encounter-Bethe (BEB) model of Kim and Rudd (Phys. Rev. A 50, 3954), a formula with no fitted constant, on the binding and kinetic energies of Hartree–Fock orbitals from PySCF 2.15.1. Those are in def2-TZVP. The level with the largest share (99%) of the orbital that ωB97X-D3(BJ)'s ion lacks is moved to ωB97M-V's vertical ionisation energy, as is any that lies above that, and the others keep Hartree–Fock's energies, which are often too deep. The rates depend strongly on those levels, so they're rougher than the peak. It's the total over all the ions that a collision gives, but leaves out excitation followed by autoionisation. Orbitals of like energies are listed together. Atoms beyond Ne have that basis uncontracted, and SBKJC core potentials, after Huo and Kim (Chem. Phys. Lett. 319, 576). Ionisation from those cores is left out.", "on_G₀W₀'s_levels": "The same sum, on ωB97X-D3(BJ)'s orbitals in that basis, with their binding energies from PySCF's G₀W₀ (density-fitted, by analytic continuation), and with no level moved. Each estimates a band of the photoelectron spectrum, without spin–orbit coupling, though beyond about 20 eV a real band often breaks up into satellites. Levels that DFT puts deeper than 40 eV only keep DFT's energies, and are marked so. A level's make-up is Löwdin's, in the free atoms' orbitals.", "dipole_and_polarisability": "ωB97M-V without its VV10 term, in PySCF, with all electrons in x2c-TZVPPall and diffuse functions. The polarisability is the electronic part alone, from the dipole in small static fields."}, "checks_against_measurements": ["On 1 measured peak cross section of a transition metal's compound, BEB on Hartree–Fock's levels is off by 0.30 Å² (2.0%), but that is too few to judge. BEB on G₀W₀'s levels is off by 9.7%.", "The rates, and the cross sections away from the peak, aren't checked.", "On 23 measured first photoelectron bands of transition metals' compounds (mostly closed shells), G₀W₀ is off by a mean of 0.25 eV (2.6%) and at most 0.7 eV, which passes the limit of 5% that was set beforehand. Their deeper levels aren't checked.", "On 16 measured polarisabilities (of hydrides, halides, three metallocenes and OsO4), ωB97M-V is off by a mean of 0.31 Å³ (3.6%), which passes the limit of 6% that was set beforehand, as do its trends. It had no case like this one, so this counts as unchecked."], "vertical_ionisation_energy_eV": {"ωB97M-V": 12.99, "PBE0-D3(BJ)": 12.71, "r²SCAN-D4": 12.33, "B2GP-PLYP-D3(BJ)": 12.67, "CCSD(T)": 12.91}, "Hartree–Fock_orbitals_[binding_eV,kinetic_eV,electrons]": [[14.9, 56.7, 2, "moved to the ionisation energy"], [17.5, 92.8, 2], [18.0, 88.8, 4], [18.4, 86.4, 6], [19.1, 82.1, 6], [19.9, 75.4, 2], [20.7, 75.1, 4], [21.4, 70.2, 4], [21.7, 76.3, 2], [43.2, 107.9, 6], [44.1, 104.9, 4], [58.8, 51.4, 6], [90.3, 33.5, 2], [716.7, 1013.4, 10]], "BEB_cross_section_Å²": {"15 eV": 0.101, "20 eV": 0.577, "30 eV": 3.06, "50 eV": 6.0, "70 eV": 7.39, "100 eV": 8.17, "200 eV": 7.78, "500 eV": 5.28, "1000 eV": 3.4}, "its_peak": {"eV": 124, "Å²": 8.29}, "BEB_rate_coefficient_for_Maxwellian_electrons_m³_per_s": {"kT = 2 eV": {"value": 1.6e-17, "with_the_methods'_highest_and_lowest_ionisation_energies": [1.6e-17, 2.2e-17]}, "kT = 3 eV": {"value": 2.5e-16, "with_the_methods'_highest_and_lowest_ionisation_energies": [2.5e-16, 3e-16]}, "kT = 5 eV": {"value": 3.2e-15, "with_the_methods'_highest_and_lowest_ionisation_energies": [3.2e-15, 3.4e-15]}, "kT = 10 eV": {"value": 2.9e-14, "with_the_methods'_highest_and_lowest_ionisation_energies": [2.9e-14, 3e-14]}}, "on_G₀W₀'s_levels": {"G₀W₀_levels_[binding_eV,kinetic_eV,electrons,make-up]": [[13.1, 61.3, 2, "43% F 2p, 32% H 1s"], [14.7, 95.5, 2, "100% F 2p"], [15.3, 91.1, 4, "100% F 2p"], [15.7, 88.1, 6, "98% F 2p"], [16.4, 83.4, 6, "96% F 2p"], [17.2, 74.9, 2, "83% F 2p"], [17.9, 74.0, 4, "72% F 2p, 24% Mo 4d"], [18.2, 65.1, 2, "63% F 2p, 31% Mo 4d"], [18.7, 75.0, 4, "70% F 2p, 24% Mo 4d"], [36.9, 109.1, 8, "91% F 2s"], [37.6, 104.4, 2, "86% F 2s"], [51.6, 50.7, 6, "95% Mo 4p", "DFT's"], [78.7, 33.5, 2, "97% Mo 4s", "DFT's"], [674.9, 1012.9, 10, "100% F 1s", "DFT's"]], "BEB_cross_section_Å²": {"15 eV": 0.0971, "20 eV": 1.47, "30 eV": 4.66, "50 eV": 8.05, "70 eV": 9.56, "100 eV": 10.3, "200 eV": 9.52, "500 eV": 6.33, "1000 eV": 4.04}, "its_peak": {"eV": 114, "Å²": 10.4}, "BEB_rate_coefficient_for_Maxwellian_electrons_m³_per_s": {"kT = 2 eV": 3e-17, "kT = 3 eV": 4.9e-16, "kT = 5 eV": 5.5e-15, "kT = 10 eV": 4.4e-14}, "agreement": "Its first level, at 13.06 eV, is 1% above ωB97M-V's vertical ionisation energy. Its peak is 25% above that on Hartree–Fock's levels, and its rate at kT = 3 eV is 93% above theirs."}, "in_ωB97M-V": {"dipole_moment_D": 0.91, "mean_polarisability_Å³": 7.04}, "atoms_in_ωB97X-D3(BJ)_Å": "Mo 0.000 0.000 0.000; H -1.234 0.804 0.735; F 0.501 0.003 -1.759; F 0.608 -1.705 0.266; F 0.641 0.185 1.708; F -1.557 -0.768 -0.567; F 0.566 1.738 -0.136", "run_times": ["ωB97X-D3(BJ) relaxations of a neutral species, with its vibrations, and its single points in four functionals and with spin–orbit coupling, and its ions at that structure, its Hartree–Fock orbitals and its dipole in small fields, in PySCF (7 atoms): 431 s on 8 vCPUs (AMD EPYC).", "ωB97X-D3(BJ) single points of a neutral and its cation, with the neutral's Hartree–Fock orbitals and G0W0 levels, in PySCF (7 atoms): 61 s on 4 vCPUs (Intel Xeon)."]}